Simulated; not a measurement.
{"formula": "ZnInTiF6", "space_group": "C2/c", "property": "phonon spectrum", "method": {"name": "harmonic phonons by finite displacements in r²SCAN+U", "program": "Our DFT code for the forces and phonopy 4.13 for the dynamical matrices, with our own scripts for the force constants, their interpolation and the sums", "known_error": "In our tests of r²SCAN, 11 of 136 crystals with a measured structure had an imaginary mode, and in 7 crystals whose lowest mode was at 20i to 73i cm⁻¹, VASP's lay within 9 cm⁻¹ of it. Those tests had phonopy's usual interpolation, and not this one, which hasn't been tested against measurement. It's least sure for the softest sound waves, which it can make too stiff or too soft, above all in layers, chains or molecules."}, "notes": ["The force constants are from frozen waves at 6 distinct wavevectors, on a superlattice that is at least 10 Å across.", "The LO–TO splitting is from Born charges and ε∞ found by perturbation theory in our DFT code with PBEsol+U, on the crystal as relaxed in PBEsol+U, with a U of 4 eV on Ti, so the longitudinal modes and the highest frequency are less sure than the rest.", "The optical frequencies at Γ are without the shift of the longitudinal modes.", "The zone's boundary is listed only where a wave doubles the cell.", "A negative frequency is an imaginary one.", "Wavevectors q are in the reciprocal axes of the conventional cell. After ≡ comes the shortest equivalent one.", "The remaining notes are on the crystal's structure and ground state.", "In our tests on five chlorides and bromides, the gap in r²SCAN with a U was up to 1.5 eV too narrow. We have tested no fluoride, whose gap may be several eV too narrow.", "r²SCAN+U can choose the wrong magnetic order, or give one to a crystal that really has none.", "A U can give moments to a compound with one d electron that really has none, as it does the metal SrVO₃, and VO₂, whose ions really pair.", "With a U, an order of the d orbitals can distort a crystal far more than it really does."], "caution": "Some of these results are doubtful; see the notes after them.", "structure": {"cell": {"a": 5.43, "b": 9.421, "c": 11.662, "beta": 90.11}, "sites": [["Zn", "4e", 0, 0.3299, 0.25], ["In", "4a", 0, 0, 0], ["Ti", "4e", 0, 0.6647, 0.25], ["F", "8f", 0.1206, 0.4985, 0.6591], ["F", "8f", 0.1806, 0.1927, 0.6584], ["F", "8f", 0.1924, 0.1884, 0.156]], "relaxed_in": "r²SCAN+U (U = 1.4 eV on Ti)", "starting_structure": "a calculated one from the Alexandria database"}, "values": {"has_imaginary_modes": true, "most_imaginary_frequency_cm-1": -95, "most_imaginary_at": "q = (1, 0, 0) ≡ (0, 1, 0)", "highest_frequency_cm-1": 551, "optical_frequencies_at_gamma_cm-1": [-84, -35, 37, 42, 42, 51, 55, 60, 62, 76, 92, 103, 105, 107, 107, 117, 123, 139, 140, 152, 160, 174, 177, 187, 189, 224, 237, 240, 252, 254, 254, 257, 271, 324, 336, 343, 354, 362, 366, 367, 370, 409, 410, 448, 452, 457, 465, 473, 493, 494, 540], "highest_longitudinal_frequency_at_gamma_cm-1": 546, "frequencies_at_zone_boundary_cm-1": {"q = (1, 0, 0) ≡ (0, 1, 0)": [-95, -35, 28, 33, 36, 37, 41, 46, 47, 54, 71, 77, 106, 111, 114, 116, 121, 128, 128, 135, 141, 148, 153, 156, 157, 168, 203, 203, 216, 221, 245, 251, 262, 274, 275, 302, 309, 324, 339, 361, 366, 372, 378, 385, 400, 412, 431, 442, 458, 470, 494, 495, 522, 551], "q = (1/2, 1/2, 0)": [-90, 28, 31, 32, 38, 40, 43, 45, 51, 59, 71, 78, 90, 91, 104, 116, 119, 122, 134, 134, 143, 150, 153, 158, 158, 165, 183, 183, 218, 226, 246, 252, 272, 283, 284, 295, 304, 310, 351, 362, 363, 374, 375, 393, 400, 414, 431, 443, 468, 480, 492, 493, 511, 538], "q = (1, 0, 1/2) ≡ (0, 1, 1/2)": [-68, -68, 35, 35, 37, 37, 42, 42, 48, 48, 75, 75, 109, 109, 114, 114, 123, 123, 132, 132, 148, 148, 153, 153, 161, 161, 203, 203, 219, 219, 247, 247, 273, 273, 286, 286, 313, 313, 351, 351, 368, 368, 381, 381, 408, 408, 436, 436, 464, 464, 494, 494, 536, 536], "q = (1/2, 1/2, 1/2)": [-65, -58, 34, 35, 37, 37, 42, 44, 54, 60, 75, 75, 91, 93, 107, 110, 120, 121, 133, 138, 150, 150, 154, 154, 158, 162, 180, 187, 221, 224, 248, 250, 274, 281, 285, 298, 301, 303, 355, 361, 365, 369, 376, 387, 408, 411, 436, 438, 473, 475, 492, 493, 524, 526], "q = (0, 0, 1/2)": [-63, -63, 22, 22, 22, 22, 40, 40, 49, 49, 72, 72, 99, 99, 105, 105, 106, 106, 120, 120, 144, 144, 159, 159, 176, 176, 188, 188, 231, 231, 249, 249, 254, 254, 261, 261, 336, 336, 348, 348, 365, 365, 369, 369, 409, 409, 453, 453, 469, 469, 493, 493, 540, 540]}, "dispersion_cm-1": {"(ζ, 0, 0)": {"ζ = 0": [-80, -35, 0, 0, 0, 37, 42, 43, 51, 55, 60, 62, 91, 92, 103, 105, 107, 107, 117, 123, 140, 140, 152, 160, 174, 177, 189, 193, 224, 237, 247, 252, 254, 254, 271, 275, 324, 336, 343, 354, 366, 367, 370, 387, 409, 410, 451, 457, 465, 473, 493, 494, 527, 540], "ζ = 1/2*": [-69, -36, 36, 40, 42, 47, 51, 53, 56, 65, 71, 73, 86, 90, 105, 111, 118, 119, 129, 132, 135, 136, 152, 155, 165, 167, 196, 200, 225, 230, 234, 241, 269, 270, 292, 297, 307, 309, 354, 359, 364, 368, 382, 385, 404, 407, 433, 444, 479, 491, 492, 496, 512, 519], "ζ = 1": [-95, -35, 28, 33, 36, 37, 41, 46, 47, 54, 71, 77, 106, 111, 114, 116, 121, 128, 128, 135, 141, 148, 153, 156, 157, 168, 203, 203, 216, 221, 245, 251, 262, 274, 275, 302, 309, 324, 339, 361, 366, 372, 378, 385, 400, 412, 431, 442, 458, 470, 494, 495, 522, 551]}, "(0, ζ, 0)": {"ζ = 0": [-84, -35, 0, 0, 0, 37, 42, 42, 55, 60, 62, 71, 76, 92, 104, 105, 107, 107, 117, 123, 139, 142, 152, 160, 177, 187, 188, 189, 234, 237, 240, 254, 254, 255, 257, 271, 324, 336, 350, 354, 362, 367, 370, 391, 409, 410, 448, 452, 457, 473, 493, 494, 540, 546], "ζ = 1/2*": [-71, -48, 20, 32, 37, 41, 43, 53, 55, 56, 63, 67, 83, 92, 102, 108, 112, 118, 130, 135, 137, 146, 168, 169, 184, 186, 186, 193, 223, 226, 245, 248, 252, 257, 268, 279, 320, 330, 340, 361, 363, 364, 378, 387, 404, 410, 442, 457, 460, 492, 492, 494, 503, 548], "ζ = 1": [-95, -35, 28, 33, 36, 37, 41, 46, 47, 54, 71, 77, 106, 111, 114, 116, 121, 128, 128, 135, 141, 148, 153, 156, 157, 168, 203, 203, 216, 221, 245, 251, 262, 274, 275, 302, 309, 324, 339, 361, 366, 372, 378, 385, 400, 412, 431, 442, 458, 470, 494, 495, 522, 551]}, "(0, 0, ζ)": {"ζ = 0": [-84, -35, 0, 0, 0, 37, 42, 42, 51, 60, 62, 76, 92, 100, 103, 105, 107, 107, 119, 123, 140, 152, 152, 160, 174, 177, 187, 189, 224, 237, 241, 252, 254, 254, 257, 271, 336, 337, 343, 354, 363, 366, 367, 370, 409, 410, 449, 457, 465, 473, 493, 494, 531, 540], "ζ = 1/4*": [-78, -45, 11, 11, 21, 32, 34, 45, 50, 55, 66, 75, 96, 100, 104, 105, 107, 107, 119, 122, 141, 148, 156, 160, 174, 177, 188, 189, 226, 235, 244, 251, 254, 254, 258, 268, 336, 336, 344, 352, 364, 366, 367, 370, 409, 409, 450, 456, 467, 472, 493, 493, 534, 540], "ζ = 1/2": [-63, -63, 22, 22, 22, 22, 40, 40, 49, 49, 72, 72, 99, 99, 105, 105, 106, 106, 120, 120, 144, 144, 159, 159, 176, 176, 188, 188, 231, 231, 249, 249, 254, 254, 261, 261, 336, 336, 348, 348, 365, 365, 369, 369, 409, 409, 453, 453, 469, 469, 493, 493, 540, 540]}}, "density_of_states": {"bin_width_cm-1": 40, "percent_of_modes": [5, 14, 10, 12, 8, 4, 9, 5, 5, 8, 5, 5, 6, 2], "percent_imaginary": 3.6}, "mean_frequency_cm-1": null, "zero_point_energy_meV_per_atom": null, "vibrational_entropy_J_per_K_mol_atoms": null, "isochoric_heat_capacity_J_per_K_mol_atoms": null}, "ground_state": {"method": "r²SCAN+U", "program": "our DFT code", "energy_above_hull_meV_per_atom": 56, "magnetic_order": "ferromagnetic", "kind_of_order_is_decided_in_this_method": false}, "notes_on_the_results": {"notes": ["For the interpolation, each force constant, apart from the dipoles' part, which is summed by Ewald's method, is shared among its pair's periodic images, with weights that fall as the seventh power of their distance, and the shares are then adjusted to meet Born and Huang's conditions of rotational invariance and zero stress. That leaves the modes at the superlattice's own wavevectors as they were calculated.", "There are imaginary modes at 6 of the 6 wavevectors that were calculated. The lowest calculated mode is 95i cm⁻¹ at the zone-boundary point q = (1, 0, 0) ≡ (0, 1, 0). It has 49% of its kinetic energy on F, 28% on Zn and 23% on In. F moves furthest. So the crystal would distort at 0 K, unless zero-point motion prevents it. Heat can make such a structure stable, which harmonic phonons can't show.", "The sums over the modes don't count as values, since they need every mode to be real. With every imaginary mode, which is 3.6% of all, taken as a real one of the same size, the sums over the zone give a mean frequency of 229 cm⁻¹, a zero-point energy of 42.6 meV per atom, and at 298 K an entropy of 31.4 and a heat capacity of 21.9 J/(K·mol of atoms). The lowest gap in the spectrum runs from 204 to 216 cm⁻¹.", "The forces are those of its calculated ferromagnetic order at 0 K.", "Its d or f orbitals are ordered, and how its modes split depends on which of their states the search found.", "The dispersion's lines are in the reciprocal axes of the conventional cell, and run from Γ up to the wave that doubles the primitive cell. A point with * is interpolated, which is least sure for the lowest branches, and can make a real mode imaginary, or an imaginary one real. At ζ = 0 the longitudinal modes have their shift for that direction.", "The remaining notes are on the crystal's structure and ground state.", "The crystal's relaxation began in space group P-31c with 18 atoms in the primitive cell, and didn't keep that symmetry.", "The magnetic order is undecided, since the lowest states are too close to rank with confidence."]}, "run_times": {"this_property": ["Our DFT code, r²SCAN+U single point, 134 runs (spin-polarised): from 21 s (18 atoms, 96 k-points) to 4.1 min (36 atoms, 48 k-points) on 16 vCPUs, summing to 5.3 h.", "Our DFT code, PBEsol+U single point, 4 runs (18 atoms, spin-polarised): from 11 s (16 k-points, light settings) to 23 s (30 k-points) on 4 vCPUs, summing to 70 s.", "Our DFT code, PBEsol+U search for the lowest filling of the orbitals, 2 runs (18 atoms, 12 k-points, spin-polarised, light settings): 22 s to 3.2 min each on 4 vCPUs (Intel Xeon).", "Our DFT code, PBEsol+U relaxation, 2 runs (18 atoms, spin-polarised): 16 s (147 k-points, 2 steps) and 26 s (30 k-points, 9 steps) on 16 vCPUs.", "Our DFT code, PBEsol+U single point with band energies, 2 runs (18 atoms, 147 k-points, spin-polarised): 11 s (bands at 80 k-points) and 12 s (bands at 13 k-points) on 16 vCPUs.", "Our DFT code, PBEsol+U DFPT permittivity and Born charges with their ground state (18 atoms, 32 k-points, 128-point k-mesh for the field's response in a reduced basis, spin-polarised): 3.3 min on 16 vCPUs (Intel Xeon).", "phonopy, phonon spectrum and thermal properties from given force constants (18 atoms): 6 s on 4 vCPUs (AMD EPYC).", "phonopy, phonon spectrum and thermal properties from given force constants (18 atoms): 65 s on 1 vCPU (Intel Xeon).", "phonopy, phonon density of states from given force constants (18 atoms): 22 s on 1 vCPU (Intel Xeon).", "phonopy, phonon dispersion from given force constants (18 atoms): 1 s on 1 vCPU (Intel Xeon).", "Together these used 86 vCPU-hours."]}}